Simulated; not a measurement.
{"formula": "Ba2LaAg5Se6", "space_group": "C2/m", "property": "Seebeck coefficient against doping and temperature", "of": {"carriers": "electrons"}, "method": {"name": "Boltzmann equation at a constant relaxation time, on HSE06's bands with spin–orbit coupling, as our own script fitted them to its levels and r²SCAN's", "program": "The DFT code and BoltzTraP2 26.3.1", "known_error": "In our only tests with gaps over 1 eV in r²SCAN, on three oxides and TiCoSb, whose gaps reach 2.2 eV, it fell short of all 14 measured coefficients, typically by a third. Our checks add no k-points between the lines that a note describes, so a value can occasionally be off by several times what they show, above all where many bands cross near an edge, as in a supercell."}, "notes": ["Each mass is that of one parabolic band with as many electrons and the same conductivity or Seebeck coefficient.", "While one sign of carrier conducts, the coefficient depends on how the relaxation time changes with energy, and not on its length. The second set of values has scattering in proportion to the density of states, which in doped crystals missed measurements by more, nearly always falling short, and sometimes had the wrong sign.", "The highest power factor is sought among the dopings of 10¹⁷ to 10²¹ per cm³ that give the coefficient the carriers' own sign, and leave the Fermi level within 0.5 eV of the gap.", "Doping only moves the Fermi level in the static crystal's bands, which is crude at 10²¹ per cm³. Phonon drag and polarons are left out, and whether the crystal can be so doped or so heated isn't calculated.", "The remaining notes are on the crystal's structure and ground state.", "r²SCAN+rVV10 puts Cu's and Ag's filled d levels too high, so such a compound's gap is typically 0.6 to 1.1 eV too narrow, and can close."], "caution": "Some of these results are doubtful; see the notes after them.", "values": {"net_doping_per_cm3": [1e+18, 1e+19, 1e+20, 1e+21], "seebeck_coefficient_microvolt_per_K": {"300 K": [-488, -292, -108, -20], "600 K": [-561, -363, -170, -44], "900 K": [-604, -405, -211, -65]}, "seebeck_coefficient_with_scattering_by_density_of_states_microvolt_per_K": {"300 K": [-458, -265, -99, 10], "600 K": [-540, -343, -153, 10], "900 K": [-577, -379, -183, 0]}, "seebeck_coefficient_by_axis_microvolt_per_K": {"best conducting": {"300 K": [-493, -296, -110, -21], "600 K": [-562, -364, -169, -40], "900 K": [-602, -404, -209, -57]}, "second": {"300 K": [-483, -287, -106, -6], "600 K": [-557, -359, -167, -26], "900 K": [-596, -398, -202, -47]}, "third": {"300 K": [-450, -254, -93, -52], "600 K": [-591, -397, -238, -107], "900 K": [-702, -506, -322, -142]}}, "conductivity_over_relaxation_time_1e18_per_ohm_m_s": {"300 K": [0.043, 0.42, 4.0, 30], "600 K": [0.04, 0.4, 3.9, 30], "900 K": [0.038, 0.38, 3.8, 29]}, "conductivity_over_relaxation_time_by_axis_1e18_per_ohm_m_s": {"best conducting": {"300 K": [0.08, 0.8, 7.8, 60], "600 K": [0.077, 0.77, 7.6, 58], "900 K": [0.074, 0.74, 7.2, 55]}, "second": {"300 K": [0.044, 0.44, 4.0, 22], "600 K": [0.04, 0.4, 3.8, 23], "900 K": [0.038, 0.37, 3.6, 23]}, "third": {"300 K": [0.0033, 0.031, 0.21, 9.3], "600 K": [0.0028, 0.028, 0.27, 10], "900 K": [0.0037, 0.037, 0.41, 11]}}, "undoped_seebeck_coefficient_microvolt_per_K": {"900 K": -421}, "undoped_seebeck_coefficient_with_scattering_by_density_of_states_microvolt_per_K": {"900 K": -572}, "undoped_seebeck_coefficient_by_axis_microvolt_per_K": {"best conducting": {"900 K": -415}, "second": {"900 K": -717}, "third": {"900 K": 559}}, "undoped_conductivity_over_relaxation_time_1e18_per_ohm_m_s": {"900 K": 3.2e-05}, "undoped_conductivity_over_relaxation_time_by_axis_1e18_per_ohm_m_s": {"best conducting": {"900 K": 6.3e-05}, "second": {"900 K": 2.7e-05}, "third": {"900 K": 7.8e-06}}, "undoped_carriers_of_each_sign_per_cm3": {"900 K": 570000000000000.0}, "fermi_level_above_the_conduction_band_bottom_eV": {"300 K": [-0.08, -0.02, 0.07, 0.43], "600 K": [-0.22, -0.1, 0.05, 0.42], "900 K": [-0.37, -0.19, 0.01, 0.39]}, "conductivity_mass_in_electron_masses": {"300 K": [0.66, 0.67, 0.7, 0.93], "600 K": [0.7, 0.7, 0.72, 0.92], "900 K": [0.73, 0.73, 0.75, 0.96]}, "seebeck_mass_in_electron_masses": {"300 K": [0.96, 0.95, 0.85, 0.68], "600 K": [0.84, 0.84, 0.79, 0.74], "900 K": [0.78, 0.78, 0.76, 0.74]}, "highest_power_factor_over_relaxation_time_1e10_W_per_m_K2_s": {"300 K": 5.3, "600 K": 11, "900 K": 18}, "doping_at_that_power_factor_per_cm3": {"300 K": 5e+19, "600 K": 1e+20, "900 K": 2e+20}, "seebeck_coefficient_at_that_power_factor_microvolt_per_K": {"300 K": -163, "600 K": -161, "900 K": -159}, "gap_of_these_bands_eV": 1.93}, "structure": {"cell": {"a": 14.328, "b": 4.417, "c": 11.49, "beta": 92.95}, "sites": [["Ag", "2a", 0, 0, 0], ["Ag", "4i", 0.0253, 0, 0.2529], ["Ag", "4i", 0.3668, 0, 0.0318], ["Ba", "4i", 0.2484, 0, 0.7136], ["La", "2d", 0, 0.5, 0.5], ["Se", "4i", 0.1366, 0, 0.449], ["Se", "4i", 0.1627, 0, 0.096], ["Se", "4i", 0.4189, 0, 0.2546]], "relaxed_in": "r²SCAN+rVV10", "starting_structure": "a calculated one, made by putting other elements into a structure from the Materials Project or the Crystallography Open Database and relaxing it with the learned potential PET-OMat"}, "ground_state": {"method": "r²SCAN+rVV10", "program": "dft", "energy_above_hull_meV_per_atom": 0, "magnetic_order": "none"}, "notes_on_the_results": {"notes": ["The bands are r²SCAN's, corrected by a fit to HSE06's own levels at 36 k-points. Near the edges the fit misses a point that is left out of it by about 6 meV, on average.", "The bands have a gap of 1.93 eV, against a gap of 1.51 eV in r²SCAN with spin–orbit coupling. HSE06 places f bands only roughly, so these results would be unreliable if the narrow f bands of La lay near a band edge, which this calculation doesn't tell.", "Within 0.3 eV of their bottom, the conduction bands have minima at the zone-boundary point k = (1, 0, −0.5) (one valley) and at Γ (one valley, 0.17 eV higher). Here k is in the reciprocal axes of the conventional cell. Valleys with a barrier of under 15 meV between them count as one. Where two bands cross, the interpolation can make the crossing look like a valley.", "The sums count the calculated bands' states within 1.2 eV of the band edges, with BoltzTraP2's limit on the Fermi function's argument (fd._FD_XMAX) set to 60. For the second set, our script finds the mean squared velocity at each energy in bins of 0.005 meV, on up to eight randomly shifted k-meshes.", "BoltzTraP2 interpolated the bands from 930 k-points that symmetry leaves distinct, and misses further points near the edges by about 1 meV. The crystal's lattice planes lie up to 11.5 Å apart, so each k-point near a band edge was put on a line of 16 across the zone, at right angles to those planes. As a check, the sums were repeated with lines of half as many, and with a Fourier series that is smoother from one line to the next, each time with other random shifts. That changes the given tables of Seebeck coefficients and conductivities by 1% or less, with a coefficient's size taken as at least 86 μV/K and at most 500.", "The undoped values hang on the gap, and the coefficient above all on the assumption that electrons and holes have the same relaxation time. At 900 K they hold only for a perfect crystal, since a real one's defects can outnumber so few carriers. At 300 and 600 K so few carriers cross the gap that they aren't given.", "The values without an axis are for grains of all orientations side by side. In so low a symmetry the axes are the conductivity's principal ones, which are found anew at each doping and temperature. It can conduct under 5% as well along the third as it does at best, so the coefficient there is of little use."]}, "run_times": {"this_property": ["r²SCAN single point, 2 runs (14 atoms): 13 s (24 k-points) and 24 s (108 k-points) on 4 vCPUs (AMD EPYC).", "r²SCAN single point with band energies (14 atoms, 24 k-points, bands at 63 k-points): 12 s on 16 vCPUs (AMD EPYC).", "r²SCAN single point with band energies (14 atoms, 24 k-points, bands at 10 k-points): 13 s on 4 vCPUs (AMD EPYC).", "r²SCAN+SOC single point with band energies, 7 runs (14 atoms, 24 k-points): from 19 s (bands at 6 k-points) to 46 s (bands at 35 k-points) on 16 vCPUs (AMD EPYC), summing to 4.2 min.", "Gaussian-process model of a hybrid's correction to the bands, 3 runs: 1 to 2 s each on 4 vCPUs (AMD EPYC), summing to 5 s.", "HSE06+SOC single point with band energies, 5 runs (14 atoms, 15 k-points, bands at 6 k-points, light settings): 98 s to 1.8 min each on 32 vCPUs (AMD EPYC), summing to 8.5 min.", "r²SCAN+SOC single point with band energies, 11 runs (14 atoms, 24 k-points): from 55 s (bands at 64 k-points) to 2.8 min (bands at 65 k-points) on 16 vCPUs (Intel Xeon), summing to 22 min.", "BoltzTraP2, band interpolation and Boltzmann transport, 3 runs (14 atoms, 11 bands): from 14 s (470 irreducible k-points) to 23 s (930 irreducible k-points) on 4 vCPUs (AMD EPYC), summing to 58 s.", "BoltzTraP2, band interpolation and search for valleys (14 atoms, 11 bands, 227 irreducible k-points): 4 s on 4 vCPUs (AMD EPYC).", "Together these used 12 vCPU-hours."]}}